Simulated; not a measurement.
{"formula": "FePd3O6", "space_group": "Cmmm", "property": "band gap and magnetic moments under pressure", "method": {"name": "r²SCAN+U (U = 2.5 eV on Fe), from cells of slightly less and more volume with the shape and atoms relaxed, at 0 K", "program": "dft", "known_error": "In our tests of r²SCAN on nine mostly stiff crystals without moments, the gap's dE/d ln V was on average 1.0 eV from the measured one and its dE/dP 7 meV per GPa, though a soft crystal's error per GPa can be many times that, and those tests say nothing of a magnet's slopes."}, "notes": ["The remaining notes are on the crystal's structure and ground state.", "In our tests on oxides, the gap in r²SCAN with a U missed measured ones by 0.5 eV on average, and was about as often too wide as too narrow.", "r²SCAN+U can choose the wrong magnetic order, or give one to a crystal that really has none."], "caution": "Some of these results are doubtful; see the notes after them.", "structure": {"cell": {"a": 7.118, "b": 9.962, "c": 3.109}, "sites": [["Fe", "2a", 0, 0, 0], ["Pd", "2b", 0.5, 0, 0], ["Pd", "4f", 0.25, 0.25, 0.5], ["O", "4j", 0, 0.1511, 0.5], ["O", "8p", 0.2094, 0.3734, 0]], "relaxed_in": "r²SCAN+U (U = 2.5 eV on Fe)", "starting_structure": "a calculated one from the Alexandria database"}, "values": {"gap_slope_with_pressure_meV_per_GPa": 0.9, "gap_slope_with_log_volume_eV": -0.18, "least_direct_gap_slope_with_log_volume_eV": -0.18, "log_moment_slope_with_log_volume": 0.05, "hydrostatic_bulk_modulus_GPa": 201}, "ground_state": {"method": "r²SCAN+U", "program": "dft", "energy_above_hull_meV_per_atom": 23, "band_gap_eV": 0.38, "magnetic_order": "antiferromagnetic"}, "notes_on_the_results": {"notes": ["With 1% less and more volume (steps of 0.01 in ln V), and the shape and atoms relaxed, in the same magnetic order, the pressure changes by +2.05 and −1.96 GPa, which is a bulk modulus of 201 GPa. Each 1% of volume changes a by 0.34%, b by 0.26% and c by 0.40%.", "The r²SCAN+U gap changes by +2 meV when squeezed and by −2 meV when stretched, so dE/d ln V is −0.18 eV and dE/dP is 0.9 meV per GPa.", "The gap stays direct, so the least direct gap has nearly the same slope.", "The integral of the spin density's size, which is 0.40 μB per atom, changes by −0.05% when squeezed and by +0.05% when stretched, so d ln m/d ln V is 0.05.", "A slope of under 1 eV in the volume is within the method's error, so even its sign is unsure."]}, "run_times": {"this_property": ["r²SCAN+U relaxation in a fixed cell, 6 runs (20 atoms, 192 k-points, spin-polarised): from 19 s (1 step) to 36 s (4 steps) on 16 vCPUs (AMD EPYC), summing to 2.5 min.", "r²SCAN+U single point with band energies, 3 runs (20 atoms, 192 k-points, spin-polarised): from 15 s (bands at 35 k-points) to 18 s (bands at 46 k-points) on 16 vCPUs (AMD EPYC), summing to 49 s.", "Together these used 54 vCPU-minutes."]}}